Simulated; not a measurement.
{"formula": "ScCr(BO3)2", "space_group": "R-3", "property": "effective masses", "method": {"name": "r²SCAN+U without spin–orbit coupling or phonons, as the bare bands' conductivity masses, averaged over each edge's carriers at 300 K", "program": "The DFT code and BoltzTraP2 26.3.1", "known_error": "We have no test on magnets, whose masses depend strongly on the functional and the U."}, "notes": ["A carrier's mass is the harmonic mean over directions.", "The distance to the next band is the least at one k-point, among the states within 0.1 eV of the edge.", "A density-of-states mass is that of one band with both spins which would hold as many carriers.", "The moments are held in their order, which a real crystal may have lost at 300 K. Another order, even of nearly the same energy, can halve or double a heavy mass.", "These masses can depend strongly on the U, and with the same U two codes differed by a quarter in one of our tests. Real carriers in such a crystal may hop as small polarons, which are left out.", "Coordinates of k are in the reciprocal axes of the conventional cell.", "The remaining notes are on the crystal's structure and ground state.", "In our tests on oxides, the gap in r²SCAN with a U missed measured ones by 0.5 eV on average, and was about as often too wide as too narrow.", "r²SCAN+U can choose the wrong magnetic order, or give one to a crystal that really has none."], "caution": "The crystal's structure or ground state is in some doubt; see the notes after the results.", "structure": {"cell": {"a": 4.669, "c": 14.843}, "sites": [["Sc", "3a", 0, 0, 0], ["Cr", "3b", 0, 0, 0.5], ["B", "6c", 0, 0, 0.2447], ["O", "18f", 0.0118, 0.3005, 0.2465]], "relaxed_in": "r²SCAN+U (U = 1 eV on Cr)", "starting_structure": "a calculated one, made by putting other elements into a structure from the Materials Project or the Crystallography Open Database and relaxing it with the learned potential PET-OMat"}, "values": {"electron_mass_mₑ": 1.5, "electron_masses_by_direction_mₑ": {"in the ab plane": 1.5, "along c": 1.4}, "electron_density_of_states_mass_mₑ": 2.8, "effective_density_of_conduction_states_at_300_K_per_cm3": 1.2e+20, "conduction_bottom_at": "zone-boundary point k = (0, 0.5, 1)", "distance_to_the_next_conduction_band_of_its_spin_eV": 0.51, "distance_to_the_conduction_bottom_of_the_other_spin_eV": 0.65, "hole_mass_mₑ": 2.4, "hole_masses_by_direction_mₑ": {"in the ab plane": 3.0, "along c": 1.7}, "hole_density_of_states_mass_mₑ": 3.5, "effective_density_of_valence_states_at_300_K_per_cm3": 1.7e+20, "valence_top_at": "zone-boundary point k = (0.5, 0, 0.5)", "distance_to_the_next_valence_band_of_its_spin_eV": 0.35, "distance_to_the_valence_top_of_the_other_spin_eV": 0.93}, "ground_state": {"method": "r²SCAN+U", "program": "dft", "energy_above_hull_meV_per_atom": 2, "magnetic_order": "ferromagnetic", "kind_of_order_is_decided_in_this_method": false}, "notes_on_the_results": {"notes": ["The remaining notes are on the crystal's structure and ground state.", "The magnetic order is undecided, since the lowest states are too close to rank with confidence.", "The gap depends on the order: in r²SCAN+U and on the same k-points, another state, with opposed spins and no net moment, has a gap that is 0.33 eV wider."]}, "run_times": {"this_property": ["r²SCAN+U single point with band energies, 5 runs (10 atoms, 8×8×8 k-mesh, spin-polarised): from 11 s (bands at 114 k-points) to 17 s (bands at 293 k-points) on 16 vCPUs (AMD EPYC), summing to 64 s.", "BoltzTraP2, band interpolation and Boltzmann transport (10 atoms, 4 bands, 632 irreducible k-points): 15 s on 4 vCPUs (AMD EPYC).", "Together these used 18 vCPU-minutes."]}}